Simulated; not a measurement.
{"formula": "InMo6S8", "space_group": "R-3", "property": "Bader charges", "method": {"name": "r²SCAN, with Bader's analysis of the density", "program": "our DFT code", "known_error": "In our tests on over 100 crystals, our DFT code's and VASP's mean charges of an element differed by 0.01 e in the median, and by about 0.3 e at most, in perchlorates, where our DFT code's match a calculation with all the electrons."}, "notes": ["Sites are numbered by element in the order of the structure's list, and are given only where an element's atoms differ by 0.05 e or more.", "A Bader charge is not an oxidation state: in a salt it's usually smaller, and in an alloy it also counts how the atoms share the space.", "Our own script averages the atoms' charges, and gives any maximum of the density on a bond between two like atoms of a non-metal or metalloid to those atoms.", "Electrons between the atoms, as in an electride, count as an atom's unless the density has a maximum there."], "values": {"mean_charges_e": {"In": 1.23, "Mo": 1.02, "S": -0.91}, "charges_of_unlike_sites_e": {"S1": -0.86, "S2": -0.93}, "mean_basin_volumes_Å3": {"In": 19.7, "Mo": 13.2, "S": 22.5}}, "structure": {"cell": {"a": 9.405, "c": 10.905}, "sites": [["In", "3a", 0, 0, 0], ["Mo", "18f", 0.0159, 0.1726, 0.399], ["S", "6c", 0, 0, 0.2317], ["S", "18f", 0.0117, 0.3848, 0.2558]], "relaxed_in": "r²SCAN", "starting_structure": "a calculated one from the Materials Project"}, "ground_state": {"method": "r²SCAN", "program": "our DFT code", "energy_above_hull_meV_per_atom": 13, "magnetic_order": "none"}, "run_times": {"this_property": ["Our DFT code, r²SCAN single point with Bader charges (15 atoms, 324 k-points): 10 s on 16 vCPUs (AMD EPYC)."]}}